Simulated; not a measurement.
{"formula": "KB3O5", "space_group": "C2/c", "property": "Seebeck coefficient against doping and temperature", "of": {"carriers": "holes"}, "method": {"name": "Boltzmann equation at a constant relaxation time, on HSE06's bands with spin–orbit coupling, as our own script fitted them to its levels and r²SCAN's", "program": "The DFT code and BoltzTraP2 26.3.1", "known_error": "In our only tests with gaps over 1 eV in r²SCAN, on three oxides and TiCoSb, whose gaps reach 2.2 eV, it fell short of all 14 measured coefficients, typically by a third. Our checks add no k-points between the lines that a note describes, so a value can occasionally be off by several times what they show, above all where many bands cross near an edge, as in a supercell."}, "notes": ["Each mass is that of one parabolic band with as many holes and the same conductivity or Seebeck coefficient.", "The values without an axis are for grains of all orientations side by side. In so low a symmetry the axes are the conductivity's principal ones, which are found anew at each doping and temperature.", "While one sign of carrier conducts, the coefficient depends on how the relaxation time changes with energy, and not on its length. The second set of values has scattering in proportion to the density of states, which in doped crystals missed measurements by more, nearly always falling short, and sometimes had the wrong sign.", "Doping only moves the Fermi level in the static crystal's bands, which is crude at 10²¹ per cm³. Phonon drag and polarons are left out, and whether the crystal can be so doped or so heated isn't calculated.", "The remaining notes are on the crystal's structure and ground state.", "The gap in r²SCAN is typically 20 to 30% too narrow, by our tests."], "caution": "Some of these results are doubtful; see the notes after them.", "structure": {"cell": {"a": 9.624, "b": 8.777, "c": 9.083, "beta": 104.3}, "sites": [["K", "8f", 0.0796, 0.1622, 0.4426], ["B", "8f", 0.0762, 0.4584, 0.9358], ["B", "8f", 0.1738, 0.2426, 0.8178], ["B", "8f", 0.2078, 0.4981, 0.2394], ["O", "8f", 0.0811, 0.4857, 0.1013], ["O", "8f", 0.0867, 0.2981, 0.9052], ["O", "8f", 0.166, 0.4473, 0.3737], ["O", "8f", 0.1761, 0.0886, 0.7955], ["O", "8f", 0.2478, 0.1594, 0.247]], "relaxed_in": "r²SCAN", "starting_structure": "a calculated one from the Materials Project"}, "values": {"net_doping_per_cm3": [1e+18, 1e+19, 1e+20, 1e+21], "seebeck_coefficient_microvolt_per_K": {"300 K": [696, 498, 302, 121], "600 K": [760, 561, 363, 165], "900 K": [791, 592, 394, 195]}, "seebeck_coefficient_with_scattering_by_density_of_states_microvolt_per_K": {"300 K": [641, 443, 248, 85], "600 K": [725, 527, 330, 139], "900 K": [766, 567, 369, 173]}, "seebeck_coefficient_by_axis_microvolt_per_K": {"best conducting": {"300 K": [714, 516, 320, 138], "600 K": [768, 569, 371, 169], "900 K": [790, 592, 393, 191]}, "second": {"300 K": [660, 462, 264, 73], "600 K": [727, 528, 330, 136], "900 K": [775, 577, 379, 186]}, "third": {"300 K": [675, 476, 279, 91], "600 K": [758, 560, 362, 176], "900 K": [813, 615, 417, 226]}}, "conductivity_over_relaxation_time_1e18_per_ohm_m_s": {"300 K": [0.0053, 0.053, 0.52, 4.4], "600 K": [0.0037, 0.037, 0.37, 3.2], "900 K": [0.0027, 0.027, 0.27, 2.5]}, "conductivity_over_relaxation_time_by_axis_1e18_per_ohm_m_s": {"best conducting": {"300 K": [0.01, 0.1, 1.0, 9.5], "600 K": [0.008, 0.08, 0.79, 7.2], "900 K": [0.006, 0.06, 0.59, 5.4]}, "second": {"300 K": [0.0036, 0.036, 0.35, 2.3], "600 K": [0.0019, 0.019, 0.18, 1.4], "900 K": [0.0012, 0.012, 0.12, 1.0]}, "third": {"300 K": [0.002, 0.02, 0.2, 1.4], "600 K": [0.0013, 0.013, 0.12, 1.0], "900 K": [0.00098, 0.0098, 0.097, 0.89]}}, "fermi_level_below_the_valence_band_top_eV": {"300 K": [-0.15, -0.09, -0.03, 0.05], "600 K": [-0.36, -0.24, -0.12, 0.02], "900 K": [-0.58, -0.4, -0.22, -0.03]}, "conductivity_mass_in_electron_masses": {"300 K": [5.4, 5.4, 5.5, 6.4], "600 K": [7.6, 7.6, 7.7, 8.7], "900 K": [10, 10, 10, 11]}, "seebeck_mass_in_electron_masses": {"300 K": [4.8, 4.8, 4.8, 4.6], "600 K": [3.9, 3.9, 3.9, 3.5], "900 K": [3.3, 3.3, 3.3, 3.1]}, "highest_power_factor_over_relaxation_time_1e10_W_per_m_K2_s": {"300 K": 7.2, "600 K": 9.1, "900 K": 9.3}, "doping_at_that_power_factor_per_cm3": {"300 K": 5e+20, "600 K": 8e+20, "900 K": 1e+21}, "seebeck_coefficient_at_that_power_factor_microvolt_per_K": {"300 K": 167, "600 K": 188, "900 K": 195}, "gap_of_these_bands_eV": 7.66}, "ground_state": {"method": "r²SCAN", "program": "dft", "energy_above_hull_meV_per_atom": 5, "magnetic_order": "none"}, "notes_on_the_results": {"notes": ["The holes are so heavy that they may hop rather than move in bands, which the calculation assumes.", "The bands are r²SCAN's, corrected by a fit to HSE06's own levels at 36 k-points. Near the edges the fit misses a point that is left out of it by about 2 meV, on average.", "The bands have a gap of 7.66 eV, against a gap of 6.55 eV in r²SCAN with spin–orbit coupling.", "Within 0.3 eV of their top, the valence bands have maxima at Γ (one valley).", "The sums count the calculated bands' states within 1.2 eV of the band edges, with BoltzTraP2's limit on the Fermi function's argument (fd._FD_XMAX) set to 60. For the second set, our script finds the mean squared velocity at each energy in bins of 0.005 meV, on up to eight randomly shifted k-meshes.", "BoltzTraP2 interpolated the bands from 472 k-points that symmetry leaves distinct, and misses further points near the edges by about 1 meV. The crystal's lattice planes lie up to 8.8 Å apart, so each k-point near a band edge was put on a line of 16 across the zone, at right angles to those planes. As a check, the sums were repeated with lines of half as many, and with a Fourier series that is smoother from one line to the next, each time with other random shifts. That changes the given tables of Seebeck coefficients and conductivities by 3% or less, with a coefficient's size taken as at least 86 μV/K and at most 500.", "The highest power factor is sought among the dopings of 10¹⁷ to 10²¹ per cm³ that give the coefficient the carriers' own sign, and leave the Fermi level within 0.5 eV of the gap. At 900 K it is still rising at one of those limits."]}, "run_times": {"this_property": ["r²SCAN+SOC single point with band energies, 3 runs (36 atoms, 30 k-points): from 25 s (bands at 6 k-points) to 95 s (bands at 52 k-points) on 16 vCPUs (Intel Xeon), summing to 3.0 min.", "Gaussian-process model of a hybrid's correction to the bands, 3 runs: 1 to 2 s each on 4 vCPUs (AMD EPYC), summing to 4 s.", "HSE06+SOC single point with band energies, 4 runs (36 atoms, 12 k-points, light settings): from 97 s (bands at 6 k-points) to 2.9 min (bands at 9 k-points) on 32 vCPUs (Intel Xeon), summing to 8.9 min.", "r²SCAN+SOC single point with band energies, 5 runs (36 atoms, 30 k-points): from 70 s to 5.3 min (both of those: bands at 81 k-points) on 16 vCPUs (Intel Xeon), summing to 14 min.", "BoltzTraP2, band interpolation and Boltzmann transport, 3 runs (36 atoms, 15 bands): from 16 s (240 irreducible k-points) to 21 s (472 irreducible k-points) on 4 vCPUs (AMD EPYC), summing to 56 s.", "BoltzTraP2, band interpolation and search for valleys (36 atoms, 15 bands, 74 irreducible k-points): 3 s on 4 vCPUs (AMD EPYC).", "Together these used 9.4 vCPU-hours."]}}